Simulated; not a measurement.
{"formula": "Ba5Sc6O14", "space_group": "Cmc2_1", "property": "spin–orbit splittings at the band edges", "method": {"name": "r²SCAN with spin–orbit coupling", "program": "dft", "known_error": "In our tests on 11 semiconductors with no atom heavier than tellurium, r²SCAN's split-off energies were typically 5% under the measured ones (in Carrier and Wei, arXiv:cond-mat/0403409), while its gaps are usually too narrow, and its spin splittings have had only one test against measurement (Sakano et al., arXiv:1205.3005)."}, "notes": ["The bands, and so the gap, were made self-consistent with spin–orbit coupling, with no atom moved.", "Coordinates of k are in the reciprocal axes of the conventional cell.", "The remaining notes are on the crystal's structure and ground state.", "The gap in r²SCAN is typically 20 to 30% too narrow, by our tests."], "values": {"r²SCAN_gap_without_the_coupling_eV": 4.16, "r²SCAN_gap_with_the_coupling_eV": 4.15, "valence_top_at": "near k = (0.67, 0, 0)", "conduction_bottom_at": "Γ", "valence_spin_splitting_meV": 15, "conduction_spin_splitting_meV": 0, "conduction_spin_splitting_coefficient_α_eV_Å": "under 0.05"}, "structure": {"cell": {"a": 12.933, "b": 12.187, "c": 11.664}, "sites": [["Ba", "4a", 0, 0.0198, 0], ["Ba", "8b", 0.1402, 0.3266, 0.0441], ["Ba", "8b", 0.1563, 0.3769, 0.4769], ["Sc", "4a", 0, 0.2021, 0.2934], ["Sc", "4a", 0, 0.487, 0.7674], ["Sc", "8b", 0.1412, 0.1496, 0.7326], ["Sc", "8b", 0.242, 0.0985, 0.2647], ["O", "4a", 0, 0.1326, 0.6734], ["O", "4a", 0, 0.1955, 0.1278], ["O", "4a", 0, 0.3609, 0.3285], ["O", "4a", 0, 0.4976, 0.6005], ["O", "8b", 0.1274, 0.1455, 0.3682], ["O", "8b", 0.1287, 0.4363, 0.8491], ["O", "8b", 0.1566, 0.1467, 0.8989], ["O", "8b", 0.218, 0.2775, 0.6644], ["O", "8b", 0.2214, 0.0269, 0.6597]], "relaxed_in": "r²SCAN", "starting_structure": "a calculated one from the Alexandria database"}, "ground_state": {"method": "r²SCAN", "program": "dft", "energy_above_hull_meV_per_atom": 128, "magnetic_order": "none"}, "notes_on_the_results": {"notes": ["Without the coupling, neither edge is a threefold level that lies clear of the other bands, so no split-off energy is given.", "Spins at the valence edge: the band's two branches lie 15 meV apart. The edge lies 0.162 Å⁻¹ from the zone-boundary point k = (1, 0, 0), where time reversal makes them meet, and 28 meV higher than the band there. That is more than the splitting, so the edge has been moved by something else, and no linear coefficient describes it. Close to that point the band's branches part by 2αk, with α of 0.28 eV Å along [1 0 0] and next to nothing across it, which doesn't count as the edge's.", "Spins at the conduction edge: the band's two branches lie within 1 meV of each other. Near Γ they have no splitting that is linear in k, or one with a coefficient under 0.05 eV Å."]}, "run_times": {"this_property": ["r²SCAN+SOC single point with band energies (50 atoms, 16 k-points, with a search for the band edges over many further k-points): 9.3 min on 16 vCPUs (AMD EPYC)."]}}